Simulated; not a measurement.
{"formula": "NaCaGeBr5", "space_group": "C2/c", "property": "band gap", "method": {"name": "HSE06, without phonons or spin–orbit coupling, but for the values that name the coupling", "program": "dft"}, "notes": ["HSE06's band edges were sought on its k-mesh, at points where the ground state's bands lie at or near their edges, and where its own levels pointed to a narrower gap. So a place that symmetry doesn't fix is usually taken from those bands, and is only rough.", "Coordinates of k are in the reciprocal axes of the conventional cell."], "structure": {"cell": {"a": 10.087, "b": 10.965, "c": 10.044, "beta": 113}, "sites": [["Na", "4e", 0, 0.0774, 0.25], ["Ca", "4c", 0.25, 0.25, 0], ["Ge", "4e", 0, 0.4908, 0.25], ["Br", "4e", 0, 0.809, 0.25], ["Br", "8f", 0.0081, 0.3276, 0.0748], ["Br", "8f", 0.2033, 0.0132, 0.0956]], "relaxed_in": "r²SCAN+rVV10", "starting_structure": "a calculated one from the Alexandria database"}, "values": {"band_gap_eV": 4.03, "gap_type": "indirect", "valence_top_at": "near k = (0.42, 0.04, 0.33)", "conduction_bottom_at": "zone-boundary point k = (0.5, 0.5, −0.5)", "least_direct_gap_eV": 4.12, "least_direct_gap_at": "near k = (0.31, 0.43, −0.52)", "band_gap_with_spin_orbit_eV": 4.0}, "ground_state": {"method": "r²SCAN+rVV10", "program": "dft", "energy_above_hull_meV_per_atom": 77, "band_gap_eV": 3.45, "magnetic_order": "none"}, "notes_on_the_results": {"notes": ["At their nearest, the two edges' k-points lie 0.30 Å⁻¹ apart.", "The gap with spin–orbit coupling is HSE06's, less the 0.03 eV that the coupling takes from the gap in r²SCAN on this structure."], "on_the_method": {"known_error": "In our tests on ten ionic halides to which it gave 4 to 6 eV, HSE06 was 1.1 to 2.6 eV narrower than the measured band gap."}}, "run_times": {"this_property": ["HSE06 single point with band energies (16 atoms, 12 k-points, bands at 5 k-points): 22 s on 16 vCPUs (Intel Xeon).", "r²SCAN single point (16 atoms, 18 k-points): 13 s on 4 vCPUs (Intel Xeon).", "r²SCAN single point (16 atoms, 96 k-points): 9 s on 16 vCPUs (Intel Xeon).", "r²SCAN single point with band energies, 2 runs (16 atoms, 18 k-points): 7 s (bands at 50 k-points) and 12 s (bands at 44 k-points) on 16 vCPUs.", "r²SCAN single point with band energies (16 atoms, 18 k-points, bands at 17 k-points): 20 s on 4 vCPUs (Intel Xeon).", "r²SCAN+SOC single point with band energies (16 atoms, 18 k-points, with a search for the band edges over many further k-points): 27 s on 16 vCPUs (Intel Xeon).", "Together these used 23 vCPU-minutes.", "Of these, the runs added for a study of the band edges with spin–orbit coupling (methods run: r²SCAN, r²SCAN+SOC) used 17 vCPU-minutes.", "A calculation may also rest on runs that weren't added for it."]}}